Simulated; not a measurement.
{"series": "Wet etching by H₃PO₄, with 2 further water molecules: Ga(OH)₂(H₂O) bound to an element of group V", "what_changes": "the group that leaves", "about": "These values are gathered from the members' own records, and the series may have further members that aren't given here. A pair of members is compared in the methods that have both. The methods disagree on it if two put it in opposite orders, each by more than any stated margin, and it's otherwise too close to tell if one is within that margin. Signs are counted likewise. A percentage is null where the mean size is within the margin. Agreement between methods doesn't show that they're right.", "quantities": [{"quantity": "the free-energy barrier at 25 °C, in kJ/mol, as the largest rise from the separate reactants, their complex or an intermediate", "methods_and_checks": ["Each cluster is a free molecule, whose name gives the bond that breaks after a dash, or as atoms 1 and 2 of its SMILES, and one step's rate isn't a film's etch rate. The functionals' values are def2-TZVPD single points by PySCF 2.15.1, in SMD water unless another continuum is named, on B3LYP-D4's structures, which a learned potential proposed, and with B3LYP-D4's vibrations. Any CCSD(T) is Psi4 1.11's DLPNO, with MP2's correction to the basis limit and ωB97M-V's solvation. The separate reactants are the cluster alone, and the etchant with its waters, each at 1 mol/L but for water, which is pure. Every method's barrier is along the path whose top is the lowest found by ωB97M-V, though it may start from a minimum beside that path, and every method's highest free energy is on that same path, which needn't be the lowest by the other methods. These calculations missed their check against measurements. ωB97M-V's barriers are 13 kJ/mol (17%) off on average for molecules in water, and order 49 of 53 clearly different pairs rightly, but its differences are about as far off as the measured ones are large. Against films' etch rates it's 27 kJ/mol (30%) off for Si, Ge and their compounds, and 44 (54%) too low for metals' oxides. It orders only 24 of 35 clear pairs of films rightly, and wrongly makes nitride faster than silica in dilute HF, and Ge slower than Si in H₂O₂.", "A metal starts with at most four neighbours here, fewer than it has in many solids, and so may react far more easily than its film. Its levels include its uptake of water, which is taken to be fast, so they aren't like for like with a nonmetal's. It can take up only the case's own few waters, which it shares with any second metal, so it may still have too few."], "members": [{"member": "Ga(OH)₂(H₂O)–PH₂", "note": "Binding first.", "ωB97M-V": 66.7, "PBE0-D3(BJ)": 53.7, "r²SCAN-D4": 49.6, "LC-ωPBE-D3(BJ)": 51.6, "ωB97M-V in C-PCM": 67.2}, {"member": "Ga(OH)₂(H₂O)–AsH₂", "note": "Binding first.", "ωB97M-V": 69.9, "PBE0-D3(BJ)": 57.7, "r²SCAN-D4": 54.9, "LC-ωPBE-D3(BJ)": 50.1, "ωB97M-V in C-PCM": 89.8}], "agreement": {"margin": 4.0, "all methods": {"on_each_member's_sign": {"agree": 2, "disagree": 0}, "on_each_pair's_order": {"agree": 0, "disagree": 0, "too_close_to_tell": 1}}, "PBE0-D3(BJ) against ωB97M-V": {"on_each_member's_sign": {"agree": 2, "disagree": 0}, "on_each_pair's_order": {"agree": 0, "disagree": 0, "too_close_to_tell": 1}, "mean_difference": -12.6, "mean_absolute_difference_as_percent_of_the_mean_size": 18.4, "mean_absolute_difference_in_changes_between_members_as_percent_of_their_mean_size": null}, "r²SCAN-D4 against ωB97M-V": {"on_each_member's_sign": {"agree": 2, "disagree": 0}, "on_each_pair's_order": {"agree": 0, "disagree": 0, "too_close_to_tell": 1}, "mean_difference": -16.1, "mean_absolute_difference_as_percent_of_the_mean_size": 23.5, "mean_absolute_difference_in_changes_between_members_as_percent_of_their_mean_size": null}, "LC-ωPBE-D3(BJ) against ωB97M-V": {"on_each_member's_sign": {"agree": 2, "disagree": 0}, "on_each_pair's_order": {"agree": 0, "disagree": 0, "too_close_to_tell": 1}, "mean_difference": -17.5, "mean_absolute_difference_as_percent_of_the_mean_size": 25.5, "mean_absolute_difference_in_changes_between_members_as_percent_of_their_mean_size": null}, "ωB97M-V in C-PCM against ωB97M-V": {"on_each_member's_sign": {"agree": 2, "disagree": 0}, "on_each_pair's_order": {"agree": 0, "disagree": 0, "too_close_to_tell": 1}, "mean_difference": 10.2, "mean_absolute_difference_as_percent_of_the_mean_size": 14.9, "mean_absolute_difference_in_changes_between_members_as_percent_of_their_mean_size": null}}}, {"quantity": "the path's highest free energy above the separate reactants at 25 °C, in kJ/mol", "methods_and_checks": ["Each cluster is a free molecule, whose name gives the bond that breaks after a dash, or as atoms 1 and 2 of its SMILES, and one step's rate isn't a film's etch rate. The functionals' values are def2-TZVPD single points by PySCF 2.15.1, in SMD water unless another continuum is named, on B3LYP-D4's structures, which a learned potential proposed, and with B3LYP-D4's vibrations. Any CCSD(T) is Psi4 1.11's DLPNO, with MP2's correction to the basis limit and ωB97M-V's solvation. The separate reactants are the cluster alone, and the etchant with its waters, each at 1 mol/L but for water, which is pure. Every method's barrier is along the path whose top is the lowest found by ωB97M-V, though it may start from a minimum beside that path, and every method's highest free energy is on that same path, which needn't be the lowest by the other methods. These calculations missed their check against measurements. ωB97M-V's barriers are 13 kJ/mol (17%) off on average for molecules in water, and order 49 of 53 clearly different pairs rightly, but its differences are about as far off as the measured ones are large. Against films' etch rates it's 27 kJ/mol (30%) off for Si, Ge and their compounds, and 44 (54%) too low for metals' oxides. It orders only 24 of 35 clear pairs of films rightly, and wrongly makes nitride faster than silica in dilute HF, and Ge slower than Si in H₂O₂.", "A metal starts with at most four neighbours here, fewer than it has in many solids, and so may react far more easily than its film. Its levels include its uptake of water, which is taken to be fast, so they aren't like for like with a nonmetal's. It can take up only the case's own few waters, which it shares with any second metal, so it may still have too few."], "members": [{"member": "Ga(OH)₂(H₂O)–PH₂", "ωB97M-V": 27.2, "PBE0-D3(BJ)": 5.7, "r²SCAN-D4": 2.5, "LC-ωPBE-D3(BJ)": 11.7, "ωB97M-V in C-PCM": 19.4}, {"member": "Ga(OH)₂(H₂O)–AsH₂", "ωB97M-V": 41.0, "PBE0-D3(BJ)": 19.4, "r²SCAN-D4": 16.9, "LC-ωPBE-D3(BJ)": 22.2, "ωB97M-V in C-PCM": 57.3}], "agreement": {"margin": 4.0, "all methods": {"on_each_member's_sign": {"agree": 1, "disagree": 0, "too_close_to_tell": 1}, "on_each_pair's_order": {"agree": 1, "disagree": 0}}, "PBE0-D3(BJ) against ωB97M-V": {"on_each_member's_sign": {"agree": 2, "disagree": 0}, "on_each_pair's_order": {"agree": 1, "disagree": 0}, "mean_difference": -21.6, "mean_absolute_difference_as_percent_of_the_mean_size": 63.2, "mean_absolute_difference_in_changes_between_members_as_percent_of_their_mean_size": 0.7}, "r²SCAN-D4 against ωB97M-V": {"on_each_member's_sign": {"agree": 1, "disagree": 0, "too_close_to_tell": 1}, "on_each_pair's_order": {"agree": 1, "disagree": 0}, "mean_difference": -24.4, "mean_absolute_difference_as_percent_of_the_mean_size": 71.6, "mean_absolute_difference_in_changes_between_members_as_percent_of_their_mean_size": 4.3}, "LC-ωPBE-D3(BJ) against ωB97M-V": {"on_each_member's_sign": {"agree": 2, "disagree": 0}, "on_each_pair's_order": {"agree": 1, "disagree": 0}, "mean_difference": -17.1, "mean_absolute_difference_as_percent_of_the_mean_size": 50.3, "mean_absolute_difference_in_changes_between_members_as_percent_of_their_mean_size": 23.9}, "ωB97M-V in C-PCM against ωB97M-V": {"on_each_member's_sign": {"agree": 2, "disagree": 0}, "on_each_pair's_order": {"agree": 1, "disagree": 0}, "mean_difference": 4.25, "mean_absolute_difference_as_percent_of_the_mean_size": 35.3, "mean_absolute_difference_in_changes_between_members_as_percent_of_their_mean_size": 174.6}}}, {"quantity": "the free energy of the whole reaction with the neutral reagent, between separate molecules with no explicit water at 25 °C, in kJ/mol", "methods_and_checks": ["Each cluster is a free molecule, whose name gives the bond that breaks after a dash, or as atoms 1 and 2 of its SMILES, and one step's rate isn't a film's etch rate. The functionals' values are def2-TZVPD single points by PySCF 2.15.1, in SMD water unless another continuum is named, on B3LYP-D4's structures, which a learned potential proposed, and with B3LYP-D4's vibrations. Any CCSD(T) is Psi4 1.11's DLPNO, with MP2's correction to the basis limit and ωB97M-V's solvation. The separate reactants are the cluster alone, and the etchant with its waters, each at 1 mol/L but for water, which is pure.", "Against eight measured equilibria, ωB97M-V's net reactions are 28 kJ/mol (109%) too favourable for the four in which HF replaces a borate's OH, and 6 (47%) off on average for the rest."], "members": [{"member": "Ga(OH)₂(H₂O)–PH₂", "ωB97M-V": -54.9, "PBE0-D3(BJ)": -47.9, "r²SCAN-D4": -54.7, "LC-ωPBE-D3(BJ)": -55.5, "CCSD(T)": -52.4, "ωB97M-V in C-PCM": -61.3}, {"member": "Ga(OH)₂(H₂O)–AsH₂", "ωB97M-V": -39.3, "PBE0-D3(BJ)": -33.2, "r²SCAN-D4": -40.7, "LC-ωPBE-D3(BJ)": -42.1, "CCSD(T)": -36.9, "ωB97M-V in C-PCM": -44.6}], "agreement": {"margin": 4.0, "all methods": {"on_each_member's_sign": {"agree": 2, "disagree": 0}, "on_each_pair's_order": {"agree": 1, "disagree": 0}}, "PBE0-D3(BJ) against ωB97M-V": {"on_each_member's_sign": {"agree": 2, "disagree": 0}, "on_each_pair's_order": {"agree": 1, "disagree": 0}, "mean_difference": 6.55, "mean_absolute_difference_as_percent_of_the_mean_size": 13.9, "mean_absolute_difference_in_changes_between_members_as_percent_of_their_mean_size": 5.8}, "r²SCAN-D4 against ωB97M-V": {"on_each_member's_sign": {"agree": 2, "disagree": 0}, "on_each_pair's_order": {"agree": 1, "disagree": 0}, "mean_difference": -0.6, "mean_absolute_difference_as_percent_of_the_mean_size": 1.7, "mean_absolute_difference_in_changes_between_members_as_percent_of_their_mean_size": 10.3}, "LC-ωPBE-D3(BJ) against ωB97M-V": {"on_each_member's_sign": {"agree": 2, "disagree": 0}, "on_each_pair's_order": {"agree": 1, "disagree": 0}, "mean_difference": -1.7, "mean_absolute_difference_as_percent_of_the_mean_size": 3.6, "mean_absolute_difference_in_changes_between_members_as_percent_of_their_mean_size": 14.1}, "CCSD(T) against ωB97M-V": {"on_each_member's_sign": {"agree": 2, "disagree": 0}, "on_each_pair's_order": {"agree": 1, "disagree": 0}, "mean_difference": 2.45, "mean_absolute_difference_as_percent_of_the_mean_size": 5.2, "mean_absolute_difference_in_changes_between_members_as_percent_of_their_mean_size": 0.6}, "ωB97M-V in C-PCM against ωB97M-V": {"on_each_member's_sign": {"agree": 2, "disagree": 0}, "on_each_pair's_order": {"agree": 1, "disagree": 0}, "mean_difference": -5.85, "mean_absolute_difference_as_percent_of_the_mean_size": 12.4, "mean_absolute_difference_in_changes_between_members_as_percent_of_their_mean_size": 7.1}}}]}